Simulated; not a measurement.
{"formula": "RbMnF4·H2O", "space_group": "C2/c", "property": "electronic permittivity and Born charges", "method": {"name": "HSE06 perturbation theory, with the ions held, on the structure from r²SCAN+U (U = 1.7 eV on Mn), in its magnetic order", "program": "dft", "known_error": "In our tests of HSE06 on 15 magnetic insulators, beside four in which it gave no value or didn't finish, the electronic permittivity was typically 6% from the measured one, and no crystal's mean error was much over 10%, except in two compounds of Eu, whose values were 20 and 51% too high, but no tested crystal was molecular or hydrogen-bonded."}, "notes": ["The indices and the reflectance, at normal incidence, hold well below the gap and above the vibrations, and the polarisability is by Clausius and Mossotti's relation. A single permittivity is a mean over directions, and the single index and the reflectance follow from the mean electronic permittivity. The principal indices are listed lowest first, and the birefringence is their spread.", "Tensors have x along a and y in the plane of a and b, and a Born tensor is that of the atom at its site's listed position, with a row for each direction of the field. An element's sites are numbered in the structure's order.", "The structure's stability wasn't tested in HSE06.", "The remaining notes are on the crystal's structure and ground state.", "In our tests on five chlorides and bromides, the gap in r²SCAN with a U was up to 1.5 eV too narrow. We have tested no fluoride, whose gap may be several eV too narrow.", "r²SCAN+U can choose the wrong magnetic order, or give one to a crystal that really has none."], "values": {"electronic_permittivity": 2.2, "refractive_index": 1.48, "principal_refractive_indices": [1.454, 1.497, 1.499], "birefringence": 0.045, "reflectance_below_the_gap": 0.038, "electronic_polarisability_Å3_per_formula_unit": 7.79, "electronic_permittivity_tensor": [[2.24, 0, 0.02], [0, 2.24, 0], [0.02, 0, 2.12]], "born_charges_e": [{"site": "Rb", "mean": 1.26, "tensor": [[1.24, 0, -0.01], [0, 1.35, -0.03], [0.04, -0.01, 1.19]]}, {"site": "Mn1", "mean": 3.04, "tensor": [[3.0, 0.02, 0.17], [-0.02, 3.33, -0.02], [0.35, -0.09, 2.79]]}, {"site": "Mn2", "mean": 3.02, "tensor": [[3.13, 0, 0.06], [0, 3.1, 0], [-0.12, 0, 2.83]]}, {"site": "O", "mean": -1.01, "tensor": [[-1.18, 0.12, 0.02], [0.19, -0.71, -0.13], [0.09, -0.12, -1.13]]}, {"site": "H1", "mean": 0.59, "tensor": [[0.9, -0.31, 0.03], [-0.35, 0.53, -0.02], [-0.1, 0.04, 0.34]]}, {"site": "H2", "mean": 0.53, "tensor": [[0.81, 0.1, 0.2], [-0.01, 0.32, 0.03], [0.19, 0.05, 0.47]]}, {"site": "F1", "mean": -1.12, "tensor": [[-1.27, -0.54, 0.14], [-0.51, -1.24, 0.22], [0.19, 0.25, -0.85]]}, {"site": "F2", "mean": -1.07, "tensor": [[-1.23, 0.33, 0.06], [0.33, -1.1, -0.22], [0.03, -0.2, -0.88]]}, {"site": "F3", "mean": -1.15, "tensor": [[-1.57, 0, -0.52], [0.01, -0.66, -0.02], [-0.52, -0.02, -1.22]]}, {"site": "F4", "mean": -1.07, "tensor": [[-0.77, 0.06, -0.02], [0.05, -1.7, -0.19], [-0.03, -0.23, -0.73]]}]}, "structure": {"cell": {"a": 13.771, "b": 6.502, "c": 10.484, "beta": 103.27}, "sites": [["Rb", "8f", 0.0787, 0.2409, 0.4355], ["Mn", "4c", 0.25, 0.25, 0], ["Mn", "4e", 0, 0.7459, 0.25], ["O", "8f", 0.2365, 0.3232, 0.198], ["H", "8f", 0.1819, 0.4174, 0.2008], ["H", "8f", 0.2039, 0.1127, 0.7486], ["F", "8f", 0.0701, 0.4578, 0.6853], ["F", "8f", 0.073, 0.0518, 0.6899], ["F", "8f", 0.1046, 0.2457, 0.9383], ["F", "8f", 0.2503, 0.0216, 0.5381]], "relaxed_in": "r²SCAN+U (U = 1.7 eV on Mn)", "starting_structure": "a calculated one from the Materials Project"}, "ground_state": {"method": "r²SCAN+U", "program": "dft", "energy_above_hull_meV_per_atom": 0, "magnetic_order": "ferrimagnetic"}, "notes_on_the_results": {"notes": ["The remaining notes are on the crystal's structure and ground state.", "Its opposed Mn moments are equal, as in an antiferromagnet, and it counts as ferrimagnetic only because no symmetry relates their sites."]}, "run_times": {"this_property": ["HSE06 single point (36 atoms, 15 k-points, spin-polarised): 5.8 min on 16 vCPUs (AMD EPYC).", "HSE06 DFPT permittivity and Born charges with their ground state (36 atoms, 15 k-points, further k-points of its own for the field's response, spin-polarised): 6.8 min on 32 vCPUs (AMD EPYC).", "Together these used 5.1 vCPU-hours."]}}